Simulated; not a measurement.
{"formula": "LaNpSn6", "space_group": "P4/mmm", "property": "magnetic ground state among collinear orders", "method": {"name": "r²SCAN", "program": "dft", "known_error": "On compounds of Ce, Yb and the actinides in our tests, it told rightly whether a magnet has a net moment or is an antiferromagnet in 29 of 41, and gave moments to 30 of 43 that have no magnetic order."}, "notes": ["The moments are spins alone, and a site's is that within a sphere whose radius is about 0.4 of its atom's shortest bond.", "The values with spin–orbit coupling rest on a further run, with no atom moved and the spins started along c. All the others leave it out. A small change in an actinide's spin doesn't show that the coupling matters little.", "A partly filled 5f shell has several states in r²SCAN, and a calculation can end in one that is up to 0.1 eV per atom above the lowest, with another gap and another ranking of the magnetic orders. In our tests, r²SCAN's volumes for metals with moments on uranium, plutonium or americium ran from 6% too small to 15% too large.", "The moments on neptunium are the spins alone, without the orbital moment, which opposes the spin and is usually as large or larger. The real moments on neptunium, and their order, may be quite different, and in many such metals they vanish.", "The fillings of the 5f orbitals in these states weren't compared, so some of the difference between them may not be a coupling of the spins.", "DFT can miss strong correlation in the 5f bands of neptunium, so the real states at the Fermi level may be quite different.", "r²SCAN can give a metal moments that are too large, or that the real one lacks, and can choose the wrong order."], "caution": "Some of these results are doubtful; see the notes after them.", "structure": {"cell": {"a": 4.761, "c": 9.443}, "sites": [["La", "1a", 0, 0, 0], ["Np", "1b", 0, 0, 0.5], ["Sn", "1c", 0.5, 0.5, 0], ["Sn", "1d", 0.5, 0.5, 0.5], ["Sn", "4i", 0, 0.5, 0.2561]], "relaxed_in": "r²SCAN", "starting_structure": "a calculated one from the Open Quantum Materials Database"}, "values": {"magnetic_order": "antiferromagnetic", "kind_of_order_is_decided_in_this_method": true, "net_moment_μB_per_formula_unit": 0.0, "site_moments_μB": {"Np": [3.81, -3.81]}, "with_spin_orbit": {"sizes_of_spin_moments_μB": {"Np": 3.62}}, "without_it_on_the_same_k_points": {"sizes_of_spin_moments_μB": {"Np": 3.8}}, "list_of_orders": [{"order": "the ground state's order (spins opposed in half of the Np–Np pairs at 4.77 Å, half at 6.74 Å and none at 9.38 Å)", "energy_meV_per_magnetic_atom": -146}, {"order": "spins opposed in half of the Np–Np pairs at 4.77 Å, all at 6.74 Å and none at 9.38 Å", "energy_meV_per_magnetic_atom": -33}, {"order": "spins opposed in half of the Np–Np pairs at 4.77 Å, all at 6.74 Å and half at 9.38 Å", "energy_meV_per_magnetic_atom": -12.3}, {"order": "spins opposed in half of the Np–Np pairs at 4.77 Å, all at 6.74 Å and all at 9.38 Å", "energy_meV_per_magnetic_atom": -4.8}, {"order": "parallel spins", "energy_meV_per_magnetic_atom": 0}, {"order": "spins opposed in all of the Np–Np pairs at 4.77 Å, none at 6.74 Å and none at 9.38 Å", "energy_meV_per_magnetic_atom": 206}]}, "ground_state": {"method": "r²SCAN", "program": "dft", "energy_above_hull_meV_per_atom": 0}, "notes_on_the_results": {"notes": ["By their coarse meshes of k-points, the list's energies can be several meV off.", "Spins are opposed in half of the Np–Np pairs at 4.76 Å and in half at 6.73 Å. The spins form (110) layers 3.4 Å apart, two up and two down.", "This is the lowest state found from nine collinear starts. The list's distances and energies, per Np, are from rougher runs with fewer k-points, on the structure relaxed from parallel spins. With the two compared states relaxed and with the full k-points, this state lies 141 meV per Np below parallel spins. The list leaves out further states, from −1.5 up."]}}